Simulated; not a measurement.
{"material": "amorphous Nb₄₃Si₃₅Ti₂₂ oxide", "family": "optical oxide films and glasses", "design": {"base": "Nb", "second": "Si", "second_percent": 35, "third": "Ti", "third_percent": 22, "fourth": null, "fourth_percent": 0}, "nominal_atomic_percent": {"Nb": 13.37, "O": 68.9, "Si": 10.89, "Ti": 6.84}, "method": "One cell of this glass, which learned potentials quenched from the melt and DFT then relaxed. One cell's values scatter about the glass's. Springs kept the hot anions from pairing. So fast a quench leaves more disorder than a real glass has, and the composition may really crystallise or unmix. VASP then calculated the cells in r²SCAN+rVV10 at one k-point, without spin. A cell counts as relaxed if no force is over 0.15 eV/Å. A learned potential proposes how the ions follow a strain or a field, and directions in which it slides are pinned. That can leave one cell's modulus a fifth too high. The moduli are Voigt's averages, an upper bound. Neighbours are counted within 1.32 times the cation's usual distance to its three nearest anions, and their means are over the cations. The mean bond length averages each kind of bond's median. The formation energy is from the elements' crystals and molecules, whose runs had their own cutoff and k-meshes, with no correction. The electrons' responses are plain r²SCAN's. The spectrum is of independent electrons on a finer mesh, with the empty bands raised by HSE06's shift. Tauc's line is fitted where α is 30,000 to 200,000 per cm, and no gap is given where it ends well below the cells' lowest transitions. The index is at 633 nm, from ε∞ in a finite field, with that spectrum's dispersion.", "check_against_measurements": {"summary": "Against measurements on dense films and bulk glasses of oxides and oxynitrides, this method's mean error, and its root-mean-square error in a change, were: density 1% low and 5% (45 cases); Young's modulus 18% low and 21% (29 cases); index 1% high and 3% (34 cases); dielectric constant κ 3% low and 37% (76 cases); Tauc gap 13% low and 23% (31 cases, and 1 with no value). Over amorphous materials of all sorts, they were 1% high and 2% for 50 bond lengths, and 1% high and 13% for 53 coordination numbers. No formation energy or thermal conductivity was compared.", "properties": {"density": {"bar": "met", "least_change_taken_as_resolved": "12%"}, "Young's modulus": {"bar": "missed, with an error in a change of 21% (23% among films), against a bar of 11% and 64% for predicting no change", "least_change_taken_as_resolved": "26%"}, "refractive index": {"bar": "missed, with an error in a change of 4.1% among films, against a bar of 3.5% and 19% for predicting no change", "least_change_taken_as_resolved": "7%"}, "dielectric constant κ": {"bar": "missed, with an error in a change of 37% (45% among films), against a bar of 15% and 90% for predicting no change", "least_change_taken_as_resolved": "57%"}, "Tauc gap": {"bar": "missed, with an error in a change of 23%, against a bar of 9% and 39% for predicting no change", "least_change_taken_as_resolved": "26%"}, "mean bond length": {"bar": "missed, with an error in a change of 2.7% among films, against a bar of 2% and 22% for predicting no change", "least_change_taken_as_resolved": "4%"}, "mean coordination number": {"bar": "missed, with an error in a change of 13% (15% among films), against a bar of 10% and 69% for predicting no change", "least_change_taken_as_resolved": "17%"}}}, "atoms_in_the_cell": {"Nb": 14, "O": 71, "Si": 11, "Ti": 7}, "density_g_per_cm3": 3.52, "youngs_modulus_gpa": 74.567, "mean_coordination": 4.969, "mean_bond_length_angstrom": 1.846, "formation_energy_ev_per_atom": -2.946, "bulk_modulus_gpa": 57.459, "shear_modulus_gpa": 29.044, "failures": [], "structure_from_the_learned_potential": {"cubic_cell_side_angstrom": 11.341, "positions_angstrom": {"Nb": [[6.375, 0.137, 4.215], [4.968, 6.666, 1.645], [5.654, 9.364, 10.224], [0.32, 1.29, 8.311], [0.039, 2.595, 4.867], [0.703, 4.608, 10.712], [8.511, 4.725, 6.004], [4.916, 9.914, 1.917], [10.89, 6.923, 9.195], [4.104, 3.45, 0.532], [3.151, 6.967, 10.039], [7.513, 6.835, 8.741], [0.624, 1.728, 0.321], [8.592, 10.863, 8.68]], "O": [[5.368, 10.674, 0.305], [11.101, 9.091, 9.289], [1.491, 3.507, 4.249], [2.828, 2.33, 10.931], [6.003, 7.592, 5.074], [7.754, 0.499, 0.603], [4.873, 0.109, 3.11], [4.803, 3.576, 9.868], [2.287, 10.324, 4.885], [5.705, 8.29, 0.838], [9.767, 0.977, 8.873], [11.135, 9.543, 5.294], [10.027, 2.548, 3.501], [7.465, 9.688, 9.778], [6.596, 6.237, 2.629], [4.48, 3.336, 4.657], [7.604, 1.247, 3.566], [10.327, 1.063, 1.041], [3.796, 8.693, 9.987], [2.533, 4.989, 10.748], [0.384, 0.757, 4.55], [8.246, 6.207, 4.81], [5.15, 4.425, 7.05], [4.109, 6.092, 3.618], [0.578, 3.46, 0.988], [6.806, 9.832, 2.942], [9.363, 9.848, 7.431], [9.2, 10.268, 2.292], [8.897, 4.924, 2.735], [2.246, 1.184, 8.51], [0.315, 2.702, 9.952], [6.4, 10.147, 5.744], [3.668, 6.197, 8.34], [8.688, 5.746, 7.483], [8.673, 7.682, 2.561], [3.998, 10.478, 6.719], [9.697, 10.335, 11.013], [5.17, 10.657, 8.987], [3.507, 8.09, 5.498], [8.356, 8.985, 4.734], [1.433, 7.31, 9.724], [11.077, 6.029, 11.231], [0.064, 5.148, 8.9], [4.984, 1.887, 7.978], [2.995, 5.233, 5.806], [5.183, 5.105, 0.649], [4.567, 8.323, 3.052], [1.678, 0.574, 1.389], [0.8, 9.497, 0.413], [5.772, 1.27, 5.64], [10.848, 7.402, 7.425], [0.306, 11.08, 7.429], [1.76, 8.969, 7.14], [3.365, 3.813, 2.175], [3.089, 9.826, 1.629], [7.325, 8.035, 7.203], [2.754, 3.766, 7.986], [7.233, 0.306, 7.756], [6.007, 7.48, 9.647], [9.02, 7.194, 9.74], [7.935, 2.941, 1.329], [10.127, 4.059, 5.574], [0.547, 0.2, 10.23], [5.512, 2.186, 0.835], [7.253, 3.691, 4.63], [7.388, 3.382, 7.106], [7.192, 2.362, 10.127], [0.222, 2.377, 6.766], [0.689, 10.023, 2.902], [3.392, 7.004, 0.668], [6.99, 5.073, 9.233]], "Si": [[9.206, 11.22, 0.964], [8.111, 6.263, 3.169], [11.264, 10.071, 10.532], [7.082, 8.639, 5.727], [0.75, 10.514, 4.436], [3.604, 4.965, 7.281], [7.078, 1.981, 0.362], [8.324, 9.159, 3.106], [1.557, 10.304, 1.591], [4.526, 7.487, 4.44], [2.895, 9.472, 6.126]], "Ti": [[11.27, 9.228, 7.09], [5.903, 3.129, 5.847], [3.196, 4.391, 4.14], [5.385, 0.117, 7.374], [6.363, 3.426, 8.88], [3.426, 2.424, 8.98], [8.418, 3.183, 3.043]]}}, "structure_relaxed_by_dft": {"cubic_cell_side_angstrom": 11.327, "positions_angstrom": {"Nb": [[6.331, 0.199, 4.156], [4.942, 6.607, 1.656], [5.527, 9.284, 10.219], [0.288, 1.256, 8.325], [0.029, 2.625, 4.91], [0.758, 4.588, 10.676], [8.528, 4.833, 6.026], [4.879, 9.903, 1.91], [10.871, 6.861, 9.198], [4.101, 3.489, 0.457], [3.241, 6.905, 9.999], [7.452, 7.076, 8.796], [0.659, 1.706, 0.32], [8.566, 10.715, 8.774]], "O": [[5.354, 10.657, 0.295], [11.174, 8.982, 9.337], [1.536, 3.443, 4.275], [2.834, 2.28, 10.919], [5.999, 7.582, 5.049], [7.745, 0.531, 0.428], [4.803, 0.134, 3.107], [4.774, 3.577, 9.808], [2.265, 10.347, 4.964], [5.661, 8.279, 0.853], [9.737, 0.851, 8.906], [11.112, 9.504, 5.347], [10.022, 2.578, 3.53], [7.415, 9.236, 9.653], [6.592, 6.225, 2.616], [4.554, 3.337, 4.611], [7.518, 1.344, 3.468], [10.313, 1.054, 0.989], [3.677, 8.737, 10.024], [2.624, 4.917, 10.739], [0.327, 0.766, 4.621], [8.267, 6.268, 4.777], [5.154, 4.359, 7.054], [4.106, 6.093, 3.608], [0.621, 3.445, 0.974], [6.779, 9.878, 2.912], [9.373, 9.731, 7.537], [9.155, 10.306, 2.235], [8.916, 4.964, 2.698], [2.205, 1.149, 8.501], [0.323, 2.671, 9.942], [6.348, 10.179, 5.673], [3.658, 6.147, 8.27], [8.522, 5.936, 7.473], [8.641, 7.724, 2.519], [4.005, 10.455, 6.769], [9.635, 10.289, 10.929], [5.225, 10.614, 8.999], [3.503, 8.087, 5.506], [8.332, 9.025, 4.703], [1.503, 7.121, 9.677], [11.128, 5.996, 11.24], [0.014, 5.064, 8.903], [4.947, 1.805, 7.98], [3.022, 5.2, 5.76], [5.223, 5.133, 0.556], [4.562, 8.338, 3.064], [1.653, 0.542, 1.427], [0.698, 9.456, 0.508], [5.875, 1.301, 5.67], [10.856, 7.331, 7.428], [0.268, 11.024, 7.437], [1.786, 8.932, 7.197], [3.424, 3.898, 2.144], [3.048, 9.769, 1.619], [7.229, 8.147, 7.19], [2.742, 3.701, 7.945], [7.26, 0.201, 7.805], [5.732, 7.365, 9.631], [9.041, 7.137, 9.778], [8.013, 2.944, 1.277], [10.164, 4.164, 5.621], [0.564, 0.148, 10.241], [5.547, 2.247, 0.762], [7.328, 3.766, 4.626], [7.424, 3.461, 7.098], [7.232, 2.502, 10.048], [0.142, 2.366, 6.808], [0.678, 10.007, 2.979], [3.391, 6.973, 0.661], [6.96, 5.225, 9.236]], "Si": [[9.171, 11.23, 0.892], [8.116, 6.293, 3.139], [11.25, 10.013, 10.546], [7.04, 8.678, 5.68], [0.725, 10.518, 4.51], [3.594, 4.899, 7.242], [7.108, 2.059, 0.277], [8.295, 9.198, 3.072], [1.519, 10.259, 1.648], [4.511, 7.487, 4.435], [2.9, 9.457, 6.165]], "Ti": [[11.287, 9.163, 7.128], [5.977, 3.156, 5.797], [3.223, 4.351, 4.097], [5.417, 0.108, 7.361], [6.384, 3.613, 8.842], [3.426, 2.361, 8.954], [8.433, 3.224, 3.011]]}}, "run_times": ["melt and quench on the learned potential PET-MAD-S 1.6 (with VASP's single points, to correct its pressure), 6 runs (96 to 103 atoms): 3,842 to 9,255 s each on 4 vCPUs (AMD EPYC, Intel Xeon).", "r²SCAN+rVV10 relaxation in VASP, 6 runs (96 to 103 atoms): 464 to 3,316 s each on 16 vCPUs (AMD EPYC, Intel Xeon).", "r²SCAN response to a field in VASP, 4 runs (96 to 103 atoms): 2,751 to 3,922 s each on 16 vCPUs (AMD EPYC, Intel Xeon).", "r²SCAN response to a field in VASP (again, by damped steps, as the Born charges had missed their sum rule), 2 runs (103 atoms): 3,639 to 8,833 s each on 16 vCPUs (AMD EPYC).", "r²SCAN+rVV10 force constants in VASP, 4 runs (96 to 103 atoms): 625 to 1,808 s each on 16 vCPUs (AMD EPYC).", "r²SCAN+rVV10 elastic constants in VASP, 6 runs (96 to 103 atoms): 1,041 to 2,631 s each on 16 vCPUs (AMD EPYC, Intel Xeon).", "HSE06 levels in VASP, 4 runs (96 to 103 atoms): 247 to 541 s each on 16 vCPUs (AMD EPYC).", "r²SCAN optical spectrum in VASP, 4 runs (96 to 103 atoms): 727 to 1,623 s each on 16 vCPUs (AMD EPYC)."]}